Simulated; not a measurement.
{"formula": "Ac4Re6O19", "space_group": "I23", "property": "relaxed structure and formation energy", "method": {"name": "r²SCAN", "program": "our DFT code", "known_error": "On oxides and halides in our tests, it missed measured formation enthalpies by 0.07 eV per atom and volumes by 1% on average."}, "notes": ["A learned potential took the relaxation's first steps, and DFT finished it. No distortion of lower symmetry was looked for, except any that an order of spins or orbitals brings, so the crystal may be unstable against one.", "The values with spin–orbit coupling rest on a further run, with no atom moved and the spins started along c. All the others leave it out. In our tests on six compounds, our DFT code and VASP differed by 0.01 eV per atom on average in the coupling's effect on the formation energy.", "The hull is built from a list of measured and predicted phases of these elements, in the same method. Most of those were relaxed by a learned potential and then loosely by DFT, which in a few left the potential's cell as it was.", "In our tests the cohesive energies of 22 transition metals missed by 0.4 eV per atom on average, and a compound carries its elements' errors in proportion.", "A label such as O1 counts that element's sites, in the structure's order.", "The formation energy is relative to fcc Ac, hcp Re and O₂ molecules.", "Our list of phases has no other structure of this formula, so none was compared.", "Actinium has no stable isotope, so this crystal is radioactive.", "Without a U, r²SCAN can turn an insulating oxide or halide with moments into a metal.", "The magnetic orders were compared without spin–orbit coupling, which is strong on Re, and can change which is lowest.", "r²SCAN can give a metal moments that are too large, or that the real one lacks, and can choose the wrong order."], "caution": "Some of these results are doubtful; see the notes after them.", "structure": {"cell": {"a": 9.188}, "sites": [["Ac", "8c", 0.1619, 0.1619, 0.1619], ["Re", "12e", 0.3681, 0.5, 0], ["O", "2a", 0, 0, 0], ["O", "12d", 0.3266, 0, 0], ["O", "24f", 0.02, 0.3488, 0.7144]], "relaxed_in": "r²SCAN", "before_relaxation": {"source": "a guess, made by putting other elements into another crystal's structure, and relaxing or resizing it with learned potentials", "space_group": "I23", "cell": {"a": 9.15}, "sites": [["Ac", "8c", 0.16, 0.16, 0.16], ["Re", "12e", 0.3695, 0.5, 0], ["O", "2a", 0, 0, 0], ["O", "12d", 0.3222, 0, 0], ["O", "24f", 0.0201, 0.3469, 0.7157]]}}, "values": {"formation_energy_eV_per_atom": -2.493, "energy_above_hull_meV_per_atom": 0, "cohesive_energy_eV_per_atom": 6.4, "band_gap_eV": 0.0, "states_at_fermi_level_per_eV_per_atom": 0.09, "unenhanced_sommerfeld_coefficient_mJ_per_K2_per_mol_of_atoms": 0.21, "density_g_per_cm3": 9.97, "volume_Å3_per_atom": 13.37, "magnetic_order": "antiferromagnetic", "kind_of_order_is_decided_in_this_method": true, "net_moment_μB_per_formula_unit": 0.0, "formation_energy_with_spin_orbit_eV_per_atom": -2.477, "band_gap_with_spin_orbit_eV": 0.0, "states_at_fermi_level_with_spin_orbit_per_eV_per_atom": 0.09, "dimensions_of_bonding": 3, "is_polar": false, "nearest_neighbours_Å": {"Re–O": 1.99, "Ac–O": 2.58}, "neighbours": {"Ac": "10 O at 2.58 to 2.96 Å", "Re": "6 O (4 at 1.99 and 2 at 2.00 Å) and 1 Re at 2.42 Å [ReO₆ octahedron, angles 83 to 106°]", "O1": "4 Ac at 2.58 Å", "O2": "2 Re at 2.00 Å (74° apart) and 2 Ac at 2.59 Å", "O3": "2 Re at 1.99 Å (129° apart) and 2 Ac at 2.65 and 2.96 Å"}, "shortest_distances_of_other_pairs_Å": {"Ac–Re": 3.46}, "lowest_mixture_of_other_formulas": [{"formula": "Ac3Re2O9", "space_group": "P-1", "share_of_atoms": 0.483, "formation_energy_eV_per_atom": -2.901, "structure_is_by_analogy": true}, {"formula": "ReO2", "space_group": "Pbcn", "share_of_atoms": 0.345, "formation_energy_eV_per_atom": -1.644, "structure_is_from": "the Materials Project"}, {"formula": "Ac3Re2O10", "space_group": "C2/m", "share_of_atoms": 0.172, "formation_energy_eV_per_atom": -2.866, "structure_is_by_analogy": true}], "energy_above_that_mixture_meV_per_atom": -31}, "notes_on_the_results": {"notes": ["The states at the Fermi level are averaged over about 0.1 eV. Its bands overlap so little that this average may be what gives it most of them, so they and the Sommerfeld coefficient are only rough.", "Through its 10 O, Ac shares faces with 3 Re, edges with 3 Ac and 3 Re, and corners with 6 Ac and 3 Re. Through its 6 O, Re shares faces with 2 Ac, edges with 2 Ac and 1 Re, and corners with 2 Ac and 4 Re (Re–O–Re 129°).", "The relaxed crystal is itself among the listed phases, one built by analogy with a form of La₄Re₆O₁₉.", "It has no gap, as the valence and conduction bands overlap, by at least 0.18 eV.", "With spin–orbit coupling it has no gap, as the valence and conduction bands overlap by at least 0.14 eV. Without it there is none, as they overlap by at least 0.16 eV. The two overlaps come from different k-points, so a change in them needn't all be the coupling's."]}, "run_times": {"relaxation_and_ground_state": ["The learned potential PET-MAD, first guess at the structure, which DFT may not use (29 atoms): 10 s on 4 vCPUs (AMD EPYC).", "Our DFT code, r²SCAN single point, 4 runs (29 atoms): from 59 s (5×5×5 k-mesh, light settings) to 2.0 min (3×3×3 k-mesh, spin-polarised) on 4 vCPUs (Intel Xeon), summing to 5.6 min.", "Our DFT code, r²SCAN single point, 11 runs: from 41 s to 5.3 min (both of those: 29 atoms, 5×5×5 k-mesh, spin-polarised, light settings) on 16 vCPUs (Intel Xeon), summing to 29 min.", "Our DFT code, r²SCAN relaxation, 3 runs (29 atoms, 5×5×5 k-mesh): from 1.7 min (6 steps) to 10 min (spin-polarised, 6 steps) on 16 vCPUs (Intel Xeon), summing to 14 min.", "Our DFT code, r²SCAN single point with band energies, 3 runs (29 atoms, 256 k-points, spin-polarised): from 4.2 min (bands at 10 k-points) to 8.0 min (bands at 107 k-points) on 16 vCPUs (Intel Xeon), summing to 18 min.", "Our DFT code, r²SCAN single point with density of states (29 atoms, 4×4×4 k-mesh, 8×8×8 k-mesh for the density of states, spin-polarised): 2.2 min on 16 vCPUs (Intel Xeon).", "Our DFT code, r²SCAN+SOC single point with density of states (29 atoms, 4×4×4 k-mesh, 8×8×8 k-mesh for the density of states): 99 min on 16 vCPUs (Intel Xeon).", "Our DFT code, r²SCAN+SOC single point with band energies (29 atoms, 4×4×4 k-mesh, bands at 13 k-points): 60 min on 16 vCPUs (Intel Xeon).", "Together these used 60 vCPU-hours."]}}